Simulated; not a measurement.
{"formula": "MgAg2Ga2", "space_group": "C2/m", "property": "Bader charges", "method": {"name": "r²SCAN, with Bader's analysis of the density", "program": "our DFT code", "known_error": "In our tests on over 100 crystals, our DFT code's and VASP's mean charges of an element differed by 0.01 e in the median, and by about 0.3 e at most, in perchlorates, where our DFT code's match a calculation with all the electrons."}, "notes": ["A Bader charge is not an oxidation state: in a salt it's usually smaller, and in an alloy it also counts how the atoms share the space.", "Our own script averages the atoms' charges, and gives any maximum of the density on a bond between two like atoms of a non-metal or metalloid to those atoms.", "Electrons between the atoms, as in an electride, count as an atom's unless the density has a maximum there."], "structure": {"cell": {"a": 9.261, "b": 3.137, "c": 6.909, "beta": 118.83}, "sites": [["Mg", "2a", 0, 0, 0], ["Ag", "4i", 0.403, 0, 0.611], ["Ga", "4i", 0.1932, 0, 0.7869]], "relaxed_in": "r²SCAN", "starting_structure": "a calculated one from the Alexandria database"}, "values": {"mean_charges_e": {"Mg": 1.56, "Ag": -0.46, "Ga": -0.32}, "mean_basin_volumes_Å3": {"Mg": 6.2, "Ag": 20.5, "Ga": 20.3}}, "ground_state": {"method": "r²SCAN", "program": "our DFT code", "energy_above_hull_meV_per_atom": 71, "magnetic_order": "none"}, "run_times": {"this_property": ["Our DFT code, r²SCAN single point with Bader charges (5 atoms, 1,080 k-points): 23 s on 4 vCPUs (AMD EPYC)."]}}